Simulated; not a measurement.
{"formula": "ScMnGe", "space_group": "P-62m", "property": "magnetocrystalline anisotropy and orbital moments", "method": {"name": "r²SCAN with spin–orbit coupling, in the projected form, by second variation, summed by tetrahedra, without the spins' canting", "program": "dft", "known_error": "On 20 ferromagnetic metals in our tests, given their measured structures and orders, it had the measured easy direction for 16 and the anisotropy constant within a factor of two for 10, but another order can reverse its sign. r²SCAN has no unique form for spins that can tilt. On 60 random magnets with small cells, in the DFT code but with smearing, older PAW data and coarser k-meshes, the spin–orbit part in its multicollinear form, which we trust less, differed from the projected form's by a median of 21%, and had the other sign for 6."}, "notes": ["The anisotropy is for 0 K, and includes the dipolar energy. We haven't tested the orbital moments against measurements.", "An element's sites are numbered as they come in the structure.", "The remaining notes are on the crystal's structure and ground state.", "r²SCAN can give a metal moments that are too large, or that the real one lacks, and can choose the wrong order.", "r²SCAN's large moments on Mn made several metals' volumes over 5% too large in our tests."], "caution": "The crystal's structure or ground state is in some doubt; see the notes after the results.", "structure": {"cell": {"a": 6.726, "c": 3.965}, "sites": [["Sc", "3f", 0.4185, 0, 0], ["Mn", "3g", 0.7582, 0, 0.5], ["Ge", "1a", 0, 0, 0], ["Ge", "2d", "1/3", "2/3", 0.5]], "relaxed_in": "r²SCAN", "starting_structure": "a calculated one from the Materials Project"}, "values": {"anisotropy_constant_MJ_per_m3": 0.25, "anisotropy_energy_meV_per_magnetic_atom": 0.08, "easy_axis": "[120]", "hard_axis": "a", "direction_is_clear_of_the_k_point_error": true, "orbital_moments_μB": {"spins along [120]": {"Mn": 0.016}, "spins along c": {"Mn": 0.011}}}, "ground_state": {"method": "r²SCAN", "program": "dft", "energy_above_hull_meV_per_atom": 0, "magnetic_order": "antiferromagnetic"}, "notes_on_the_results": {"notes": ["In the calculated order, spins are opposed in 2/3 of the Mn–Mn pairs at 2.82 Å and in none at 3.97 Å. The real crystal's pattern can be another.", "Spin–orbit coupling is added to the collinear state by second variation. In r²SCAN the spin moments within atomic spheres are Sc ±0.27, ±0.07 and ±0.04; Mn ±3.54; Ge2 ±0.06 and 0.00 μB.", "The easiest direction is [120]. Spins along c cost 0.080 meV per magnetic atom more, and along a, the hardest, 0.094. The barrier between the first two is K = 0.246 MJ/m³, to within about 0.005 from the k-points and how they are summed. The order has less symmetry than the crystal, and this is for the domain whose spins are reversed by the shortest step along [110] and kept by that along b.", "In meV per magnetic atom, the energy along c less that along [120] is made of +0.087 from spin–orbit coupling in second variation with smearing, −0.003 from removing the smearing and −0.005 from the dipolar fields between the atoms (without a sample's shape). Half the change in each element's spin–orbit energy is Sc +0.005, Mn +0.058, Ge +0.025. That splits what two elements cause together equally between them, and would add up to the first part if second order were exact.", "Orbital moments are means over a site's atoms, projected on orthogonalised (Löwdin) atomic orbitals, in second variation, and positive where parallel to the atom's spin.", "The dipolar part is summed over the spin density of the run without spin–orbit coupling. It leaves out each atom's field on itself, taking an atom to be all the points that lie nearest to it. With touching spheres as the atoms, it would be −0.004 meV per magnetic atom, in place of −0.005.", "In its projected form, r²SCAN sees the spin density only along the direction that is being tested, so a tilt of the spins away from that direction has no exchange field. Symmetry lets the spins cant when they lie along some of these directions. The projected form leaves out the energy of that canting, which can exceed the whole anisotropy, and reverse its sign.", "The finest k-mesh has 1,200 points. The directions' energies are summed on it by tetrahedra, which have no smearing but converge more slowly with the k-mesh. The density, the spin and orbital moments and the elements' shares have a Gaussian smearing of 0.1 eV. The PAW data and the cutoff, of 528 eV, are the defaults of the DFT code.", "The remaining notes are on the crystal's structure and ground state.", "In its magnetic order, a distortion strains the crystal by up to 0.4% and shifts atoms by up to 0.03 Å, which is averaged out in the structure that is given."]}, "run_times": {"this_property": ["r²SCAN single point (18 atoms, 150 k-points, spin-polarised): 1.9 min on 8 vCPUs (Intel Xeon).", "NumPy and SciPy, dipolar sum over the spin density: 18 s on 8 vCPUs (Intel Xeon).", "r²SCAN single point with force-theorem magnetic anisotropy, continued from the converged state (18 atoms, 150 k-points, 1,200-point k-mesh for the non-self-consistent bands, spin-polarised): 36 min on 8 vCPUs (Intel Xeon).", "Together these used 5.1 vCPU-hours."]}}